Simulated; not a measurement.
{"formula": "OsB2", "space_group": "Pmmn", "property": "relaxed structure and ground state", "method": {"name": "revPBE+D3", "program": "dft", "in_general": "The crystal is relaxed with density functional theory in a plane-wave PAW code, using revPBE+D3, with spin. That is revPBE, a GGA functional, with the D3(BJ) correction for dispersion forces. DFT starts from a learned potential's guess (PET-MAD or PET-OMat) where that lies near the starting structure, and from the starting structure too where the guess goes far. A few collinear magnetic orders are tried wherever a moment survives, and the relaxation keeps the starting symmetry unless such an order lowers it. All this is at 0 K, for perfectly ordered crystals, without zero-point energy, spin–orbit coupling or a Hubbard U."}, "values": {"volume_Å3_per_atom": 8.96, "density_g_per_cm3": 13.09, "formation_energy_eV_per_atom": -0.251, "band_gap_eV": 0.0, "magnetic_order": "none"}, "structure": {"origin_choice": 2, "cell": {"a": 2.849, "b": 4.646, "c": 4.06}, "sites": [["Os", "2a", 0.25, 0.25, 0.1521], ["B", "4e", 0.25, 0.0563, 0.6371]], "relaxed_in": "revPBE+D3", "starting_structure": "a measured one from the Crystallography Open Database", "before_relaxation": {"space_group": "Pmmn", "origin_choice": 2, "cell": {"a": 2.872, "b": 4.684, "c": 4.076}, "sites": [["Os", "2a", 0.25, 0.25, 0.1535], ["B", "4e", 0.25, 0.058, 0.632]]}}, "measured": ["Measured at an unlisted temperature: a = 2.872 Å, b = 4.684 Å and c = 4.076 Å (Acta Chemica Scandinavica, 1963; COD 1510804). The relaxed volume is 2.0% smaller. In the measured cell, the relaxed fractional coordinates put every atom within 0.03 Å of its measured place."], "notes_on_the_results": {"notes": ["Relaxed OsB₂: space group Pmmn, 6 atoms in the primitive cell, 8.96 Å³ per atom, 13.09 g/cm³", "Neighbours: Os has 8 B (2 at 2.16, 4 at 2.19 and 2 at 2.28 Å) and 6 Os (2 at 2.85 and 4 at 2.99 Å). B has 3 B (1 at 1.80 and 2 at 1.88 Å) and 4 Os (1 at 2.16, 2 at 2.19 and 1 at 2.28 Å).", "Formation energy: −0.251 eV per atom, from hcp Os (space group P6_3/mmc) and α-rhombohedral B (space group R-3m).", "Magnetism: no moments. No lower state came from starting with parallel spins.", "Band gap (revPBE+D3): none, so it is a metal. The density of states at the Fermi level, averaged over about 0.1 eV, is 0.20 per eV per atom."]}, "run_times": {"this_calculation": ["revPBE+D3 single point, 5 runs (6 atoms): from 4 s (160 k-points, spin-polarised) to 6 s (1,584 k-points) on 4 vCPUs (AMD EPYC), summing to 23 s.", "revPBE+D3 relaxation (6 atoms, 672 k-points, 7 steps): 8 s on 4 vCPUs (AMD EPYC).", "revPBE+D3 relaxation (6 atoms, 1,584 k-points, 4 steps): 7 s on 16 vCPUs (AMD EPYC).", "revPBE+D3 single point with band energies (6 atoms, 784 k-points, bands at 624 k-points): 6 s on 4 vCPUs (AMD EPYC).", "s-dftd3, D3 dispersion energies at several volumes (6 atoms): 1 s on 4 vCPUs (AMD EPYC).", "Together these used 4.4 vCPU-minutes."]}}